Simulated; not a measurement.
{"formula": "Sr3WO6", "space_group": "R-3", "property": "point defect", "of": {"defect": "F on O's site", "site": ["O", "18f", 0.0259, 0.1764, 0.4071]}, "method": {"name": "r²SCAN supercell at one k-point, searched from several starting structures in PBEsol, relaxed in VASP, given its energies by single points in our DFT code, corrected for its size, and set against HSE06's band edges", "program": "VASP 6.6.1 for the supercells' structures, with our DFT code for their energies, our DFT code for the band edges and the permittivity, and pydefect 0.10.1 for the correction", "known_error": "Twenty donors' levels were 0.15 eV from measured ones on average, but the seven deeper than 0.1 eV were 0.4 off and the worst 1.4; formation energies were 0.5 eV off for Schottky and Frenkel pairs, nearly all in halides, and a like calculation of neutral oxygen vacancies was 0.8 eV off. All those tests but the oxygen vacancies' had VASP's energies for the supercells, and not our DFT code's. The cells weren't relaxed again in our DFT code, which would usually change the energies only slightly. A capture's relaxation and emission peak are more sensitive to that."}, "notes": ["Only the nearest neighbours are listed, so longer bonds may be left out. In such a compound of W, HSE06's gap may be too wide as well as too narrow, and the levels' depths err with it. The edges' error also passes into the formation energies of charged states, and of those with a shallow or localised carrier.", "The remaining notes are on the crystal's structure and ground state.", "In a wide-gap oxide of Ti, V, Nb, Ta, Mo or W, the gap in r²SCAN is typically 0 to 15% below the measured edge of absorption, by our tests."], "caution": "Some of these results are doubtful; see the notes after them.", "structure": {"cell": {"a": 9.828, "c": 11.479}, "sites": [["Sr", "18f", 0.0403, 0.2696, 0.2061], ["W", "3a", 0, 0, 0], ["W", "3b", 0, 0, 0.5], ["O", "18f", 0.0256, 0.1707, 0.9013], ["O", "18f", 0.0259, 0.1764, 0.4071]], "relaxed_in": "r²SCAN", "starting_structure": "a calculated one from the Alexandria database"}, "values": {"host_band_gap_eV": 4.73, "stable_charges": [1, 0], "further_charges_may_be_stable": true, "transition_levels": [{"charges": "+1/0", "above_valence_band_eV": 3.62, "below_conduction_band_eV": 1.11, "kind": "electron localised at the defect"}], "formation_energy_with_fermi_level_at_valence_band_top_eV": {"+1": -2.93, "0": 0.69}, "formation_energy_with_fermi_level_in_mid_gap_eV": -0.56, "growth_for_these_energies": {"favours_the_defect": "most", "chemical_potentials_from_elements_at_0_K_eV": {"F": -5.36, "O": -3.95}, "in_equilibrium_with": ["elemental W", "solid SrF₂ from the Materials Project"]}, "unpaired_electrons": {"+1": 0, "0": 1}, "capture_of_a_carrier": {"charge_before": 0, "captures": "hole", "zero_phonon_line_eV": 3.62, "relaxation_energy_eV": 1.07, "mean_phonon_energy_meV": 75, "huang_rhys_factor": 14.4, "classical_barrier_to_nonradiative_capture_eV": 1.52, "emission_peak_if_radiative_eV": 2.55, "emission_width_at_300_K_eV": 0.7}}, "ground_state": {"method": "r²SCAN", "program": "our DFT code", "energy_above_hull_meV_per_atom": 22, "magnetic_order": "none"}, "notes_on_the_results": {"notes": ["Charges from +1 to −1 were calculated, in a supercell of 60 atoms whose images lie 9.8 Å apart. There, at one mean-value k-point, away from Γ, VASP relaxed ten defect structures with PBEsol, and then, with r²SCAN, the best at each charge that the defect held. A relaxation stops, often at its first step in the second functional, once it is predicted to gain under 4 meV more in the first or 8 meV in the second, and that gain is counted. One that runs out of steps may have up to 50 meV left. The size correction (after Kumagai and Oba) uses a static permittivity of 11.9 to 13.5 by axis. Of two sites it is on the one that is lowest at a charge of +1, by 0.22 eV in PBEsol. Its other charges were started only there, and on another site its levels may differ.", "Aligned by the mean electrostatic potential, HSE06's valence-band top lies 0.72 eV below r²SCAN's, and its conduction-band bottom 0.42 eV above r²SCAN's, whose gap is 3.59 eV with the supercell's settings. These values leave out spin–orbit coupling, which narrows the ground state's gap by 0.06 eV. Unless it is said below, a deep level stays put while those edges move, so its depth changes by that edge's shift.", "The formation energies and levels are from single points in our DFT code with r²SCAN, at the same k-point, on the structures that VASP relaxed: the perfect cell's and the defect's at a charge of +1, and also as the trapped electron distorts it. The elements' energies are our DFT code's too, as the chemical potentials are. The structures, the spins, the orbitals that decide which states count and the relaxation that follows a capture are VASP's. So are r²SCAN's own gap and band edges above, and the energy by which the perfect crystal traps a carrier, which therefore compares only roughly with the energies here.", "At the level (+1/0) the electron is localised on a single W (one with 1 F and 5 O neighbours). Its energy is taken from the orbital that it fills, in the distorted cell with that orbital empty, since r²SCAN would spread it out, and moves with the conduction-band bottom from r²SCAN to HSE06. It isn't known whether the defect can turn negative, since no starting structure put a second electron into the first one's distortion.", "At a charge of +1, it has 1 W at 2.32 Å, 3 Sr at 2.46 to 2.63 Å and 2 O at 2.71 Å, where O had 1 W at 1.94 Å, 3 Sr at 2.46 to 2.59 Å and 2 O at 2.68 Å. At a charge of 0 the defect has the localised electron. 73% of its orbital is on one W, with 23% in all on three O nearby. The W's 5 bonds to O, of 1.82 to 1.91 Å, lengthen by between 0.00 and 0.11 Å, and its bond to F, of 2.32 Å, hardly changes.", "At a charge of 0 the defect can capture a hole from the valence-band top, which frees 3.62 eV. The atoms then move, by 2.2 amu^½ Å in mass-weighted distance, and give 1.07 eV to phonons, so the emission peaks at 2.55 eV. Of that relaxation, 0.36 eV is the correction for the cell's size, mostly for the ions' polarisation beyond it. The motion and its forces are only those within the cell. By the forces that set off that motion, the phonons' mean energy is 75 meV, and so the Huang–Rhys factor is 14. That makes the band 0.67 eV wide at half its height in the cold, and 0.70 eV at 300 K. The two states' parabolas cross 1.5 eV up, which is the classical barrier to capture without light. Any error in HSE06's gap passes into these energies. Stiff modes rule the phonons' mean energy, so the Huang–Rhys factor is a lower bound. The hole is taken from its band's edge, though by this method it first traps itself in this crystal, by 0.86 eV, which would lower the zero-phonon line by as much. In our tests in GaN, this method's emission peaks were 0.15 to 0.9 eV too low.", "At a charge of −1 the extra electrons spread widely from each of the search's usual starting structures that settled in PBEsol, whose conduction band lies too low. So three distorted starting structures were relaxed again at a k-point where that band lies 0.14 eV higher. None gave a settled structure with those electrons localised in the gap. A DX centre isn't ruled out.", "By this method an electron also traps itself in the perfect crystal, by 0.57 eV, so no more than the rest of its depth binds it to the defect.", "F₂ and O₂ are taken as no richer than at 1000 K and 1 bar, and all else is at 0 K. With the Fermi level less than 2.93 eV above the valence-band top its energy is below zero, so it would form until it had pushed the Fermi level back. The supercell's shape and volume were held, and the strain around this F reaches its images, so the formation energies may be too high or too low.", "The remaining notes are on the crystal's structure and ground state.", "The crystal lies 22 meV per atom above another structure of this formula, one from the Materials Project in space group P1."]}, "run_times": {"this_property": ["Our DFT code, r²SCAN single point (20 atoms, 32 k-points): 9 s on 4 vCPUs (Intel Xeon).", "Our DFT code, HSE06 single point with band energies (20 atoms, 3×3×3 k-mesh, bands at 1 k-point): 35 s on 16 vCPUs (AMD EPYC).", "Our DFT code, r²SCAN single point with band energies (20 atoms, 54 k-points, bands at 4 k-points): 16 s on 4 vCPUs (Intel Xeon).", "Our DFT code, r²SCAN DFPT Γ-point phonons, permittivity and Born charges with their ground state (20 atoms, 32 k-points, further k-points of its own for the field's response): 34 s on 16 vCPUs (AMD EPYC).", "pydefect, finite-size charge corrections, 13 runs: 1 to 3 s each on 4 vCPUs, summing to 27 s.", "Our DFT code, r²SCAN single point, 3 runs (60 atoms, 1 k-point): from 29 s (charged cell) to 40 s on 4 vCPUs (Intel Xeon), summing to 1.8 min.", "Our DFT code, r²SCAN single point with band energies (20 atoms, 54 k-points, bands at 13 k-points): 30 s on 4 vCPUs (Intel Xeon).", "Its runs, timed or not, include those on the perfect crystal, and any on an element, but not those behind its hull of competing phases."]}}